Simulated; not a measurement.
{"formula": "K2MnHf2Te6", "space_group": "C2/m", "property": "band gap", "method": {"name": "HSE06, without phonons or spin–orbit coupling, but for the values that name the coupling", "program": "dft", "known_error": "In our tests on eight chalcogenides of divalent manganese, HSE06 missed the measured gap by 0.3 eV on average, and was about 1 eV too narrow in the one oxide."}, "notes": ["Whether the gap is direct is judged in the zone of the magnetic cell, which is twice as large as the crystal's primitive cell and folds its bands.", "That is with the moments along c, and is only an estimate, since a magnet's band edges may be other states in the two methods.", "The remaining notes are on the crystal's structure and ground state.", "r²SCAN+rVV10 can choose the wrong magnetic order, or give one to a crystal that really has none."], "caution": "The crystal's structure or ground state is in some doubt; see the notes after the results.", "values": {"band_gap_eV": 1.14, "gap_type": "direct", "least_direct_gap_eV": 1.14, "band_gap_with_spin_orbit_eV": 0.82}, "structure": {"cell": {"a": 7.18, "b": 12.446, "c": 8.594, "beta": 106.08}, "sites": [["K", "4g", 0, 0.1648, 0], ["Mn", "2c", 0, 0, 0.5], ["Hf", "4h", 0, 0.332, 0.5], ["Te", "4i", 0.2749, 0, 0.3012], ["Te", "8j", 0.2353, 0.1667, 0.6991]], "relaxed_in": "r²SCAN+rVV10", "starting_structure": "a calculated one from the Alexandria database"}, "ground_state": {"method": "r²SCAN+rVV10", "program": "dft", "energy_above_hull_meV_per_atom": 21, "band_gap_eV": 0.81, "band_gap_with_spin_orbit_eV": 0.49, "magnetic_order": "antiferromagnetic"}, "notes_on_the_results": {"notes": ["The gap with spin–orbit coupling is HSE06's, less the 0.32 eV that the coupling takes from the gap in r²SCAN+rVV10 on this structure.", "The remaining notes are on the crystal's structure and ground state.", "The ground state's band edges weren't searched for again with spin–orbit coupling, so its gap with that may be too wide."]}, "run_times": {"this_property": ["HSE06 single point with band energies, 2 runs (22 atoms, 12 k-points, bands at 7 k-points, spin-polarised): 2.4 to 3.4 min each on 32 vCPUs (Intel Xeon).", "PBEsol+U single point, 2 runs (22 atoms, 4 k-points, spin-polarised): 25 to 33 s each on 4 vCPUs (Intel Xeon).", "PBEsol+U search for the lowest filling of the orbitals (22 atoms, 4 k-points, spin-polarised, light settings): 45 s on 4 vCPUs (Intel Xeon).", "Together these used 3.2 vCPU-hours."]}}